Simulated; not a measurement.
{"formula": "Mg30CoSnO32", "space_group": "P4/mmm", "property": "band gap", "method": {"name": "HSE06, without phonons or spin–orbit coupling, but for the values that name the coupling", "program": "dft", "known_error": "In our tests on 44 magnetic insulators of 3d metals, HSE06 missed the measured gap, mostly an edge of absorption, by 0.7 eV on average, and was usually too wide."}, "notes": ["That is with the moments along c, and is only an estimate, since a magnet's band edges may be other states in the two methods.", "The remaining notes are on the crystal's structure and ground state.", "r²SCAN+U can choose the wrong magnetic order, or give one to a crystal that really has none."], "caution": "The crystal's structure or ground state is in some doubt; see the notes after the results.", "structure": {"cell": {"a": 8.502, "c": 8.491}, "sites": [["Mg", "1a", 0, 0, 0], ["Mg", "1b", 0, 0, 0.5], ["Mg", "2e", 0, 0.5, 0.5], ["Mg", "2f", 0, 0.5, 0], ["Mg", "4j", 0.25, 0.25, 0], ["Mg", "4k", 0.2456, 0.2456, 0.5], ["Mg", "8s", 0.2495, 0, 0.2493], ["Mg", "8t", 0.2451, 0.5, 0.2454], ["Co", "1c", 0.5, 0.5, 0], ["Sn", "1d", 0.5, 0.5, 0.5], ["O", "2g", 0, 0, 0.2492], ["O", "2h", 0.5, 0.5, 0.2314], ["O", "4i", 0, 0.5, 0.2472], ["O", "4l", 0.2487, 0, 0], ["O", "4m", 0.2466, 0, 0.5], ["O", "4n", 0.2426, 0.5, 0], ["O", "4o", 0.2297, 0.5, 0.5], ["O", "8r", 0.2505, 0.2505, 0.2502]], "relaxed_in": "r²SCAN+U (U = 2.3 eV on Co)", "starting_structure": "a calculated one from the Materials Project"}, "values": {"band_gap_eV": 2.25, "gap_type": null, "least_direct_gap_eV": null, "band_gap_with_spin_orbit_eV": 2.24, "sizes_of_the_largest_moments_within_atomic_spheres_μB": {"Co": 2.52}}, "ground_state": {"method": "r²SCAN+U", "program": "dft", "energy_above_hull_meV_per_atom": 71, "band_gap_eV": 1.23, "band_gap_with_spin_orbit_eV": 1.23, "magnetic_order": "antiferromagnetic"}, "notes_on_the_results": {"notes": ["Whether the gap is direct is left open, since the calculated cell, of 128 atoms, is nearly 64 copies of a smaller one, whose bands it folds together.", "The gap with spin–orbit coupling is HSE06's, less the 0.01 eV that the coupling takes from the gap in r²SCAN+U on this structure.", "The remaining notes are on the crystal's structure and ground state.", "The lowest calculated mixture of competing phases rests on the fitted energy of Co, with which that metal's compounds are usually off by 0.1 eV for each of its atoms, and seldom by over 0.3. Alloys and other metal-rich compounds of Co are left out in r²SCAN+U, and one of them might lower the mixture."]}, "run_times": {"this_property": ["HSE06 single point with band energies (128 atoms, 4 k-points, bands at 3 k-points, spin-polarised): 2.9 min on 32 vCPUs (Intel Xeon)."]}}